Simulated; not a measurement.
{"formula": "CdIn2S4", "space_group": "Fd-3m", "property": "Bader charges", "method": {"name": "r²SCAN, with Bader's analysis of the density", "program": "our DFT code", "known_error": "In our tests on over 100 crystals, our DFT code's and VASP's mean charges of an element differed by 0.01 e in the median, and by about 0.3 e at most, in perchlorates, where our DFT code's match a calculation with all the electrons."}, "notes": ["A Bader charge is not an oxidation state: in a salt it's usually smaller, and in an alloy it also counts how the atoms share the space.", "Our own script averages the atoms' charges, and gives any maximum of the density on a bond between two like atoms of a non-metal or metalloid to those atoms.", "The remaining notes are on the crystal's structure and ground state.", "The gap in r²SCAN is typically 20 to 30% too narrow, by our tests."], "caution": "The crystal's structure or ground state is in some doubt; see the notes after the results.", "values": {"mean_charges_e": {"Cd": 0.97, "In": 1.47, "S": -0.98}, "mean_basin_volumes_Å3": {"Cd": 21.2, "In": 15.1, "S": 27.8}}, "structure": {"origin_choice": 2, "cell": {"a": 10.919}, "sites": [["Cd", "8a", 0.125, 0.125, 0.125], ["In", "16d", 0.5, 0.5, 0.5], ["S", "32e", 0.2595, 0.2595, 0.2595]], "relaxed_in": "r²SCAN", "starting_structure": "a measured one from the Crystallography Open Database"}, "ground_state": {"method": "r²SCAN", "program": "our DFT code", "energy_above_hull_meV_per_atom": 0, "magnetic_order": "none"}, "notes_on_the_results": {"notes": ["The remaining notes are on the crystal's structure and ground state.", "Learned potentials relaxed some other structures of this formula and put them higher, and DFT didn't calculate them, so one may still be lower."]}, "run_times": {"this_property": ["Our DFT code, r²SCAN single point with Bader charges (14 atoms, 5×5×5 k-mesh): 14 s on 4 vCPUs (AMD EPYC)."]}}